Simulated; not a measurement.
{"series": "Guests put into the same voids of amorphous Cu₅₀Zr₅₀, in which only the guest changes", "guest": "Pd", "host": "amorphous Cu₅₀Zr₅₀", "what": "One extra Pd atom, put in turn into each cell's roomiest void and the roomiest that lies 4.5 Å or more from that, and the lowest way that was found out of the place in which it comes to rest. That can be the site of a host atom, which it has pushed away. These are single hops, often uphill or with neighbours moving too, and not a path across the film.", "method": "Plane-wave PAW DFT in our DFT code, in neutral cells at the host's own lattice, with a Gaussian smearing of 0.1 eV and no vibrational terms. r²SCAN relaxed the atoms to about 0.025 eV/Å, and ran climbing-image elastic bands to 0.06, at the one k-point (¼, ¼, ¼) and without the program's default test that a top has only one unstable direction. Its energies are single points with a search for lower electronic states, on a shifted 2×2×2 mesh, with a smooth cutoff centred on 510 eV, and are extrapolated to no smearing. PBEsol and RPBE have the same structures, scaled to the host's volume in that functional, with no relaxation or search of their own, so a very low barrier can come out negative. They start from r²SCAN's state, or for a foreign guest from V to Ni afresh, with a moment on it.", "search": "The learned potential PET-MAD-S 1.6 let the guest fall, up to six times, to any lower state that it found within 2 Å or behind a barrier under 0.3 eV. It then pulled it in up to 16 directions until it rested in a well 2 Å or more away, and relaxed up to six of those paths. r²SCAN ran up to four of the lowest. From r²SCAN's start, another learned potential then made bands to up to 32 points around the guest, and r²SCAN ran up to three of the lowest. Where r²SCAN met a lower start, both searches proposed again from there, for up to six rounds in all. r²SCAN's lowest band from the last start that moves the guest 1.8 Å or more is given, with any that ends in a well preferred. In 2 of the voids a like guest's result pointed to a much lower path or site, so its path, or its whole structure with this guest in its place, was tried too, with more rounds from any lower start. ", "definitions": "The solution energy is the cell's with the guest, less the host's and that of an atom of the guest's element. Where the host relaxed to a lower state once the guest was taken out, that state is the reference (host_settled_by_eV). The barrier is the path's top over its start, and the top over the element is the sum of those two. Any settling of the glass along the path counts in its top and end. An element's reference is its crystal, relaxed in each functional: face-centred cubic Pd (μB an atom: 0.4 in r²SCAN, 0.2 in PBEsol, 0.4 in RPBE, though the real metal is no magnet). A rate is (kT/h) exp(−barrier/kT), with that prefactor assumed, for a guest that is already at the start. It ignores the hop back, and so is no rate of diffusion. Neighbours lie within 0.45 Å of the sum of the two covalent radii. Charges and volumes are Bader's, and are null where the program warned of unstable basins at or beside the guest, and for Be, whose charges proved erratic. Moments are Hirshfeld's, and in a host that is otherwise no magnet a small one on the cell alone may be an artefact. atoms_near lists those within 3.6 Å of the guest, by their x, y and z from it in Å. band is at the one k-point, and gives each image's distance of the guest from its start in Å, and its energy in eV. Of the other bands, an unfinished one was usually stopped as too high, so its top is no saddle, and one to no well ends under 0.05 eV below its top. band's_warnings are the program's own codes. estimated_change_at_a_relaxed_volume_eV comes from the pressures and the bulk modulus, and isn't included in any value.", "lab_check": "This missed its check. In 16 scored cases in glasses of metals alone, the main method's mean barrier was on average 48% from the measured activation energy of diffusion (Hahn et al., 1987; Dörner and Mehrer, 1991; Sharma et al., 1994; Faupel et al., 2003; Rigoni et al., 2024), and too low in all, where our mark was 20%. So these single hops' barriers and rates shouldn't be taken for those of long-range diffusion. Changes between guests in one glass were off by a mean of 0.18 eV, or 65% of their measured size, and 8 of the 8 over 0.3 eV had the right sign. Ag's mean barrier in CuZr was 32% over a doubtful measurement that we had set aside beforehand. No solution energy was checked.", "known_errors": "Sites differ, so in nitrides and carbides a case's mean solution energy has a standard error of about 0.24 eV (34% of its typical size), and its mean barrier one of 0.23 eV (18%). In other hosts those are 0.16 eV (26%) and 0.18 eV (16%). A missed path leaves a barrier too high, and a missed site leaves a solution energy too high and usually its barrier too low. A settling of the glass that no run exposed counts as binding, and leaves a solution energy too low. The later rounds of the search lowered the first round's top by over 0.1 eV in 161 of 791 voids. In 5% of hops the motion across the top is chiefly the host's, so the barrier of the guest's own step may differ. In 15 cases, a search twice as hard from another seed moved 90 solution energies by a mean of 0.24 eV (31% of their mean size): 22 down and 14 up by over 0.1 eV, and at worst by 2.0. It moved 88 barriers by a mean of 0.29 eV (22% of their mean size): 22 down and 24 up by over 0.1 eV, and at worst by 2.5. It moved those 15 cases' mean barriers by a mean of 0.16 eV (12% of their mean size). Going from the one k-point to the mesh moved 1309 barriers of voids and vacancies by a mean of 0.05 eV (5% of their mean size), and a 3×3×3 mesh then moved 16 voids' barriers by a mean of 0.02 eV (1% of their mean size). VASP's r²SCAN, on the same structures, differed from 23 barriers by a mean of 0.005 eV (0.5% of their mean size). The test of a top's order left 13 voids' barriers unchanged, 12 of them in metallic glasses. Three more, in trial cells of nitrides, gave no comparison, as the repeat found a lower start. No larger cell was tried.", "the_host": {"cells": "3 periodic cells with no surface, chosen from four or five for a low energy and no strong Bragg peak, though so small a cell can be partly ordered or demixed. Learned potentials quenched them from the melt (NEP89, under 1 GPa, at about 1 and 6 K/ps). The learned PET-MAD-S 1.6 annealed each briefly and kept whichever of 530 or more local disturbances, swaps of unlike atoms among them, lowered it, and r²SCAN relaxed it to about zero stress. Such a glass can still settle further, and a deposited film can be more porous, less pure or crystalline.", "atoms_in_a_cell": {"Cu": 50, "Zr": 50}, "in_r²SCAN_without_spin": {"density_g_cm3": 7.39, "one_cell's_rough_bulk_modulus_GPa": 120, "states_at_the_Fermi_level_per_eV_and_atom": 0.82}}, "over_the_voids": {"solution_energy_eV": {"count": 6, "mean": {"r²SCAN": -0.86, "PBEsol": -0.81, "RPBE": -0.8}, "r²SCAN's_range": [-1.11, -0.57], "r²SCAN's_standard_error": 0.09, "methods'_agreement_beyond_0.05_eV": {"on_each_member's_sign": {"agree": 6, "disagree": 0}, "on_each_pair's_order": {"agree": 12, "disagree": 0, "too_close_to_tell": 3}}}, "barrier_eV": {"count": 6, "mean": {"r²SCAN": 0.76, "PBEsol": 0.77, "RPBE": 0.71}, "r²SCAN's_range": [0.48, 1.19], "r²SCAN's_standard_error": 0.1, "methods'_agreement_beyond_0.05_eV": {"on_each_member's_sign": {"agree": 6, "disagree": 0}, "on_each_pair's_order": {"agree": 13, "disagree": 0, "too_close_to_tell": 2}}}, "top_over_the_element_eV": {"count": 6, "mean": {"r²SCAN": -0.1, "PBEsol": -0.03, "RPBE": -0.09}, "r²SCAN's_range": [-0.29, 0.27], "r²SCAN's_standard_error": 0.08, "methods'_agreement_beyond_0.05_eV": {"on_each_member's_sign": {"agree": 5, "disagree": 1}, "on_each_pair's_order": {"agree": 11, "disagree": 0, "too_close_to_tell": 4}}}}, "voids": [{"cell": 1, "solution_energy_eV": {"r²SCAN": -0.81, "PBEsol": -0.79, "RPBE": -0.82}, "barrier_eV": {"r²SCAN": 0.7, "PBEsol": 0.72, "RPBE": 0.7}, "top_over_the_element_eV": {"r²SCAN": -0.11, "PBEsol": -0.07, "RPBE": -0.12}, "end_over_start_eV": {"r²SCAN": 0.45, "PBEsol": 0.31, "RPBE": 0.38}, "log10_of_the_hop's_rate_per_s": {"100 °C": {"r²SCAN": 3.4, "PBEsol": 3.1, "RPBE": 3.5, "spread": 0.4}, "400 °C": {"r²SCAN": 7.9, "PBEsol": 7.7, "RPBE": 7.9, "spread": 0.2}}, "in_r²SCAN": {"start's_distance_from_the_void_Å": 0.2, "at_the_start": {"neighbours": {"Cu": {"count": 1, "shortest_Å": 3.0, "mean_Å": 3.0}, "Zr": {"count": 8, "shortest_Å": 2.55, "mean_Å": 2.81}}, "charge_e": -2.1, "volume_Å³": 25.0, "moment_μB": 0.0, "atoms_near": "Zr -1.15 2.03 -1.04; Zr 0.14 0.29 2.59; Zr 0.35 -2.02 -1.65; Zr -2.56 -0.87 0.08; Zr 2.53 -0.76 0.63; Zr 1.73 0.82 -2.24; Cu -1.14 -0.05 -2.77; Zr 1.79 2.35 0.96; Zr -0.43 -2.71 1.70"}, "host_atoms_displaced_over_1_Å_at_the_start": {}, "rise_in_the_cell's_pressure_on_insertion_GPa": 1.29, "estimated_change_at_a_relaxed_volume_eV": {"solution_energy": -0.07, "barrier": -0.01}, "at_the_top": {"neighbours": {"Cu": {"count": 2, "shortest_Å": 2.98, "mean_Å": 3.01}, "Zr": {"count": 8, "shortest_Å": 2.52, "mean_Å": 2.94}}, "charge_e": -1.81, "volume_Å³": 24.8, "moment_μB": 0.0, "cell's_moment_μB": 1.2, "atoms_near": "Zr -0.33 -0.63 -2.42; Zr 2.46 0.57 0.50; Zr -0.87 -1.74 1.83; Zr -0.29 1.60 2.17; Cu 1.75 -2.28 0.80; Zr -2.99 0.26 0.13; Cu 1.30 -0.53 2.69; Zr -1.33 2.70 -0.87; Zr 1.42 1.94 -2.38; Cu 0.59 -3.19 -1.15; Zr -2.06 -2.71 -0.83"}, "moving_most_across_the_top": "the guest", "at_the_end": {"neighbours": {"Cu": {"count": 6, "shortest_Å": 2.47, "mean_Å": 2.75}, "Zr": {"count": 6, "shortest_Å": 2.64, "mean_Å": 2.99}}, "charge_e": -1.22, "volume_Å³": 20.8, "moment_μB": 0.0}, "jump_Å": 2.84, "neighbours_left_behind": 5, "other_atoms_that_moved_over_1_Å": ["Zr 1.1"], "band": [[0.0, 0.0], [0.2, 0.15], [0.8, 0.59], [1.2, 0.66], [1.6, 0.56], [1.7, 0.53], [2.3, 0.61], [2.7, 0.57], [2.9, 0.58], [2.8, 0.49], [2.8, 0.44]], "other_bands'_tops_eV": ["0.66", "0.72", "0.72", "0.87 (unfinished)", "0.87 (unfinished)"], "moved_with_spin": false, "rise_in_the_cell's_pressure_from_start_to_top_GPa": 0.08}}, {"cell": 1, "took_the_site_of_a_host_atom": "Zr", "solution_energy_eV": {"r²SCAN": -0.92, "PBEsol": -0.77, "RPBE": -0.78}, "barrier_eV": {"r²SCAN": 1.19, "PBEsol": 1.11, "RPBE": 1.06}, "top_over_the_element_eV": {"r²SCAN": 0.27, "PBEsol": 0.35, "RPBE": 0.28}, "end_over_start_eV": {"r²SCAN": 0.37, "PBEsol": 0.26, "RPBE": 0.19}, "log10_of_the_hop's_rate_per_s": {"100 °C": {"r²SCAN": -3.2, "PBEsol": -2.1, "RPBE": -1.5, "spread": 1.7}, "400 °C": {"r²SCAN": 4.2, "PBEsol": 4.8, "RPBE": 5.2, "spread": 1.0}}, "in_r²SCAN": {"start's_distance_from_the_void_Å": 2.0, "at_the_start": {"neighbours": {"Cu": {"count": 6, "shortest_Å": 2.67, "mean_Å": 2.85}, "Zr": {"count": 6, "shortest_Å": 2.8, "mean_Å": 3.0}}, "charge_e": -1.11, "volume_Å³": 21.6, "moment_μB": 0.0, "atoms_near": "Cu -1.00 -1.88 -1.60; Cu -1.39 2.07 -1.05; Zr -0.72 -0.18 2.70; Zr 2.80 0.15 -0.25; Cu -2.26 1.27 1.13; Cu 1.88 -1.38 1.62; Zr -0.14 -2.77 0.75; Cu 1.38 2.04 -1.70; Zr -0.30 0.39 -2.98; Zr 0.24 2.97 0.68; Cu -2.53 -1.49 0.84; Zr -3.08 -0.07 -1.50"}, "host_atoms_displaced_over_1_Å_at_the_start": {"Cu": 1, "Zr": 1}, "rise_in_the_cell's_pressure_on_insertion_GPa": 1.14, "estimated_change_at_a_relaxed_volume_eV": {"solution_energy": -0.06, "barrier": -0.04}, "at_the_top": {"neighbours": {"Cu": {"count": 6, "shortest_Å": 2.49, "mean_Å": 2.7}, "Zr": {"count": 6, "shortest_Å": 2.59, "mean_Å": 3.0}}, "charge_e": -1.01, "volume_Å³": 19.5, "moment_μB": 0.0, "atoms_near": "Cu -2.29 -0.31 -0.91; Zr 2.03 1.38 0.82; Cu -1.74 1.92 0.32; Cu 0.01 -0.64 -2.57; Cu 0.82 -0.60 2.45; Zr 2.12 -1.58 -0.77; Zr -1.73 -1.35 1.71; Cu 0.63 -2.52 1.03; Cu 1.75 1.28 -2.08; Zr -1.11 1.76 -2.38; Cu 0.55 3.12 -0.76; Zr -1.21 -2.75 -1.48; Zr -0.86 1.43 2.94"}, "moving_most_across_the_top": "Cu, 4.4 Å from the guest", "at_the_end": {"neighbours": {"Cu": {"count": 6, "shortest_Å": 2.55, "mean_Å": 2.71}, "Zr": {"count": 5, "shortest_Å": 2.62, "mean_Å": 2.89}}, "charge_e": -1.09, "volume_Å³": 19.6, "moment_μB": 0.0}, "jump_Å": 2.47, "neighbours_left_behind": 6, "other_atoms_that_moved_over_1_Å": ["Cu 2.6", "Cu 2.5", "Cu 2.2", "Zr 1.7", "Zr 1.5", "Cu 1.1"], "band": [[0.0, 0.0], [0.4, 0.2], [0.9, 0.34], [1.2, 0.52], [1.5, 0.83], [1.8], [2.1, 0.88], [2.2, 0.74], [2.2, 0.81], [2.2, 0.29], [2.5, 0.18]], "other_bands'_tops_eV": ["1.07", "1.07", "1.62", "1.33 (unfinished)", "1.75 (unfinished)"], "moved_with_spin": false, "rise_in_the_cell's_pressure_from_start_to_top_GPa": 0.35}}, {"cell": 2, "solution_energy_eV": {"r²SCAN": -1.06, "PBEsol": -1.06, "RPBE": -1.04}, "barrier_eV": {"r²SCAN": 0.81, "PBEsol": 0.81, "RPBE": 0.71}, "top_over_the_element_eV": {"r²SCAN": -0.26, "PBEsol": -0.25, "RPBE": -0.33}, "end_over_start_eV": {"r²SCAN": 0.68, "PBEsol": 0.66, "RPBE": 0.64}, "log10_of_the_hop's_rate_per_s": {"100 °C": {"r²SCAN": 2.0, "PBEsol": 2.0, "RPBE": 3.3, "spread": 1.3}, "400 °C": {"r²SCAN": 7.1, "PBEsol": 7.1, "RPBE": 7.8, "spread": 0.7}}, "in_r²SCAN": {"start's_distance_from_the_void_Å": 0.4, "at_the_start": {"neighbours": {"Cu": {"count": 4, "shortest_Å": 2.55, "mean_Å": 2.81}, "Zr": {"count": 6, "shortest_Å": 2.6, "mean_Å": 2.78}}, "charge_e": null, "moment_μB": 0.0, "cell's_moment_μB": 1.7, "atoms_near": "Cu 0.06 -1.64 1.95; Cu -0.60 -1.09 -2.27; Zr -0.65 0.97 2.32; Zr 2.21 -1.26 -0.75; Zr 0.92 1.28 -2.27; Zr -2.17 1.59 -0.95; Zr -2.27 -1.73 -0.16; Zr 2.21 1.79 0.74; Cu -0.10 3.00 0.08; Cu 0.06 -3.05 -0.50"}, "host_atoms_displaced_over_1_Å_at_the_start": {}, "estimated_change_at_a_relaxed_volume_eV": {"solution_energy": -0.04, "barrier": -0.02}, "at_the_top": {"neighbours": {"Cu": {"count": 2, "shortest_Å": 2.56, "mean_Å": 2.63}, "Zr": {"count": 7, "shortest_Å": 2.59, "mean_Å": 2.89}}, "charge_e": -1.57, "volume_Å³": 23.3, "moment_μB": 0.0, "cell's_moment_μB": 2.6, "atoms_near": "Cu -1.66 1.94 0.06; Zr 0.39 -2.49 -0.62; Zr 0.63 1.80 1.77; Cu 2.38 -0.43 1.21; Zr -0.68 0.16 -2.67; Zr -2.12 -0.23 1.82; Zr 2.37 -0.10 -1.59; Zr 0.57 2.73 -1.51; Cu -1.37 -2.77 1.58; Zr 0.76 -1.67 2.95"}, "moving_most_across_the_top": "the guest", "at_the_end": {"neighbours": {"Cu": {"count": 2, "shortest_Å": 2.56, "mean_Å": 2.56}, "Zr": {"count": 7, "shortest_Å": 2.6, "mean_Å": 2.86}}, "charge_e": -1.76, "volume_Å³": 23.7, "moment_μB": 0.0, "cell's_moment_μB": 2.7}, "jump_Å": 2.45, "neighbours_left_behind": 5, "other_atoms_that_moved_over_1_Å": ["Zr 2.0", "Zr 1.9", "Cu 1.2", "Cu 1.1"], "band": [[0.0, 0.0], [0.1, 0.07], [0.2, 0.19], [0.3, 0.28], [0.5, 0.65], [0.8, 0.84], [1.2, 0.86], [1.4, 0.85], [1.9], [2.2, 0.88], [2.5, 0.82]], "other_bands'_tops_eV": ["1.09", "1.33 (unfinished)", "1.51 (unfinished)", "1.72 (unfinished)", "1.97 (unfinished)"], "moved_with_spin": false, "rise_in_the_cell's_pressure_from_start_to_top_GPa": 0.25}}, {"cell": 2, "doubts": ["Some of these results are doubtful; see the notes after them."], "solution_energy_eV": {"r²SCAN": -0.57, "PBEsol": -0.56, "RPBE": -0.57}, "barrier_eV": {"r²SCAN": 0.48, "PBEsol": 0.51, "RPBE": 0.46}, "top_over_the_element_eV": {"r²SCAN": -0.09, "PBEsol": -0.05, "RPBE": -0.11}, "end_over_start_eV": {"r²SCAN": -0.23, "PBEsol": -0.1, "RPBE": -0.13}, "log10_of_the_hop's_rate_per_s": {"100 °C": {"r²SCAN": 6.4, "PBEsol": 6.0, "RPBE": 6.7, "spread": 0.7}, "400 °C": {"r²SCAN": 9.6, "PBEsol": 9.4, "RPBE": 9.7, "spread": 0.3}}, "in_r²SCAN": {"start's_distance_from_the_void_Å": 0.6, "at_the_start": {"neighbours": {"Cu": {"count": 5, "shortest_Å": 2.47, "mean_Å": 2.63}, "Zr": {"count": 5, "shortest_Å": 2.57, "mean_Å": 2.82}}, "charge_e": null, "moment_μB": 0.0, "cell's_moment_μB": 1.9, "atoms_near": "Cu 0.03 -0.32 -2.45; Cu 0.76 -1.48 1.85; Cu -2.25 0.20 -1.08; Zr 1.52 1.99 -0.56; Zr -1.97 -0.76 1.67; Zr 0.76 -2.53 -0.79; Zr 0.07 1.79 2.12; Cu -1.78 2.18 0.32; Cu 2.71 -0.56 -0.62; Zr -0.96 2.19 -2.27"}, "host_atoms_displaced_over_1_Å_at_the_start": {}, "rise_in_the_cell's_pressure_on_insertion_GPa": 1.09, "estimated_change_at_a_relaxed_volume_eV": {"solution_energy": -0.06, "barrier": -0.03}, "at_the_top": {"neighbours": {"Cu": {"count": 4, "shortest_Å": 2.36, "mean_Å": 2.68}, "Zr": {"count": 7, "shortest_Å": 2.55, "mean_Å": 2.94}}, "charge_e": null, "moment_μB": 0.0, "cell's_moment_μB": 1.4, "atoms_near": "Cu 0.02 1.79 1.53; Zr 0.15 -1.05 -2.32; Cu 1.38 -0.53 2.21; Cu -2.42 -1.34 -0.25; Zr -0.21 -2.75 0.39; Zr 2.54 -1.22 -0.25; Cu 2.04 1.02 -1.86; Zr -2.60 1.35 0.39; Zr -1.32 -0.77 2.55; Zr 0.22 2.82 -1.29; Zr 2.59 1.76 1.25"}, "moving_most_across_the_top": "Cu, 6.6 Å from the guest", "at_the_end": {"neighbours": {"Cu": {"count": 4, "shortest_Å": 2.43, "mean_Å": 2.71}, "Zr": {"count": 7, "shortest_Å": 2.56, "mean_Å": 2.93}}, "charge_e": null, "moment_μB": 0.0, "cell's_moment_μB": 1.7}, "jump_Å": 2.51, "neighbours_left_behind": 5, "other_atoms_that_moved_over_1_Å": ["Cu 2.2", "Cu 2.0", "Zr 1.3", "Zr 1.2"], "band": [[0.0, 0.0], [0.3, 0.18], [0.8, 0.28], [1.2, 0.24], [1.5, 0.2], [1.9, 0.34], [2.2, 0.39], [2.4, 0.53], [2.4, 0.39], [2.5, -0.03], [2.5, -0.19]], "other_bands'_tops_eV": ["0.57", "0.57", "0.61", "0.99 (unfinished)", "0.99 (unfinished)"], "moved_with_spin": false, "rise_in_the_cell's_pressure_from_start_to_top_GPa": 0.24}, "notes_on_the_results": {"doubts": ["The motion across the top is chiefly that of other atoms, so the barrier of the hopping atom's own step may differ."]}}, {"cell": 3, "solution_energy_eV": {"r²SCAN": -0.67, "PBEsol": -0.53, "RPBE": -0.54}, "barrier_eV": {"r²SCAN": 0.56, "PBEsol": 0.66, "RPBE": 0.58}, "top_over_the_element_eV": {"r²SCAN": -0.11, "PBEsol": 0.13, "RPBE": 0.04}, "end_over_start_eV": {"r²SCAN": 0.2, "PBEsol": 0.22, "RPBE": 0.19}, "log10_of_the_hop's_rate_per_s": {"100 °C": {"r²SCAN": 5.3, "PBEsol": 4.0, "RPBE": 5.1, "spread": 1.3}, "400 °C": {"r²SCAN": 9.0, "PBEsol": 8.2, "RPBE": 8.8, "spread": 0.8}}, "in_r²SCAN": {"start's_distance_from_the_void_Å": 1.0, "at_the_start": {"neighbours": {"Cu": {"count": 6, "shortest_Å": 2.45, "mean_Å": 2.81}, "Zr": {"count": 6, "shortest_Å": 2.59, "mean_Å": 2.85}}, "charge_e": null, "moment_μB": 0.0, "cell's_moment_μB": 1.8, "atoms_near": "Cu -1.00 -0.37 2.20; Zr 1.88 1.60 -0.76; Cu -0.76 1.82 -1.75; Zr -0.81 -2.41 -1.00; Zr -2.48 1.16 0.37; Cu -1.86 -0.30 -2.07; Zr 2.28 -1.80 -0.05; Cu 1.47 -0.86 2.35; Cu -0.19 -2.56 1.48; Zr 1.01 -0.60 -2.73; Cu -0.36 3.05 0.42; Zr 1.34 1.84 2.22; Cu -2.79 -1.56 1.30"}, "host_atoms_displaced_over_1_Å_at_the_start": {"Cu": 1}, "rise_in_the_cell's_pressure_on_insertion_GPa": 1.3, "estimated_change_at_a_relaxed_volume_eV": {"solution_energy": -0.08, "barrier": -0.03}, "at_the_top": {"neighbours": {"Cu": {"count": 3, "shortest_Å": 2.45, "mean_Å": 2.64}, "Zr": {"count": 7, "shortest_Å": 2.55, "mean_Å": 2.9}}, "charge_e": -1.52, "volume_Å³": 22.3, "moment_μB": 0.0, "cell's_moment_μB": 0.2, "atoms_near": "Cu 0.24 -0.24 2.43; Cu -2.01 0.68 1.39; Zr -0.13 2.42 -0.81; Zr 1.52 -2.09 -0.40; Zr -2.32 -1.38 -0.83; Zr -0.74 0.16 -2.81; Cu -1.66 -1.74 1.68; Zr 2.29 0.53 -1.82; Zr 2.52 1.09 1.23; Zr -0.25 2.62 2.16"}, "moving_most_across_the_top": "Zr, 2.6 Å from the guest", "at_the_end": {"neighbours": {"Cu": {"count": 3, "shortest_Å": 2.51, "mean_Å": 2.77}, "Zr": {"count": 9, "shortest_Å": 2.62, "mean_Å": 3.09}}, "charge_e": -1.4, "volume_Å³": 22.7, "moment_μB": 0.0, "cell's_moment_μB": 2.1}, "jump_Å": 2.46, "neighbours_left_behind": 5, "other_atoms_that_moved_over_1_Å": ["Zr 2.2", "Cu 1.4", "Zr 1.1"], "band": [[0.0, 0.0], [0.2, 0.17], [0.4, 0.21], [0.8, 0.25], [1.1, 0.17], [1.0, 0.31], [0.9, 0.31], [1.4, 0.49], [1.8, 0.65], [2.2, 0.48], [2.5, 0.32]], "other_bands'_tops_eV": ["0.65", "0.67", "1.12 (unfinished)", "1.16 (unfinished)", "1.25 (unfinished)"], "moved_with_spin": false, "rise_in_the_cell's_pressure_from_start_to_top_GPa": 0.21}}, {"cell": 3, "doubts": ["Some of these results are doubtful; see the notes after them."], "solution_energy_eV": {"r²SCAN": -1.11, "PBEsol": -1.13, "RPBE": -1.05}, "barrier_eV": {"r²SCAN": 0.83, "PBEsol": 0.83, "RPBE": 0.75}, "top_over_the_element_eV": {"r²SCAN": -0.29, "PBEsol": -0.3, "RPBE": -0.3}, "end_over_start_eV": {"r²SCAN": 0.54, "PBEsol": 0.43, "RPBE": 0.33}, "log10_of_the_hop's_rate_per_s": {"100 °C": {"r²SCAN": 1.7, "PBEsol": 1.7, "RPBE": 2.7, "spread": 1.0}, "400 °C": {"r²SCAN": 7.0, "PBEsol": 6.9, "RPBE": 7.5, "spread": 0.6}}, "in_r²SCAN": {"start's_distance_from_the_void_Å": 0.6, "at_the_start": {"neighbours": {"Cu": {"count": 3, "shortest_Å": 2.64, "mean_Å": 2.77}, "Zr": {"count": 8, "shortest_Å": 2.56, "mean_Å": 2.94}}, "charge_e": -1.7, "volume_Å³": 22.5, "moment_μB": 0.0, "cell's_moment_μB": 1.6, "atoms_near": "Zr 0.65 0.82 -2.34; Cu 0.63 -1.87 -1.75; Zr 0.92 1.03 2.25; Zr 1.08 -2.18 1.05; Zr -2.32 0.92 0.92; Cu -0.73 2.52 -0.74; Zr -1.90 -2.12 -0.26; Cu -2.15 0.80 -1.86; Zr 3.14 -0.12 -0.39; Zr -1.33 -1.49 2.84; Zr 1.87 2.96 -0.17"}, "host_atoms_displaced_over_1_Å_at_the_start": {}, "rise_in_the_cell's_pressure_on_insertion_GPa": 1.05, "estimated_change_at_a_relaxed_volume_eV": {"solution_energy": -0.05, "barrier": 0.0}, "at_the_top": {"neighbours": {"Cu": {"count": 3, "shortest_Å": 2.6, "mean_Å": 2.72}, "Zr": {"count": 8, "shortest_Å": 2.69, "mean_Å": 3.01}}, "charge_e": -1.45, "volume_Å³": 22.5, "moment_μB": 0.0, "cell's_moment_μB": 1.2, "atoms_near": "Cu -0.98 1.80 -1.60; Zr -1.45 1.92 1.20; Cu -1.10 -2.12 1.25; Zr 1.89 1.37 -1.51; Zr 2.04 -1.44 1.22; Zr -0.12 -2.53 -1.28; Cu 2.22 -1.15 -1.39; Zr -2.75 -0.14 -1.14; Zr -0.20 -0.32 3.10; Cu 0.53 3.14 -0.25; Zr 1.99 1.61 2.07; Zr -0.85 -0.43 -3.44"}, "moving_most_across_the_top": "Cu, 7.2 Å from the guest", "at_the_end": {"neighbours": {"Cu": {"count": 3, "shortest_Å": 2.61, "mean_Å": 2.72}, "Zr": {"count": 7, "shortest_Å": 2.7, "mean_Å": 2.95}}, "charge_e": null, "moment_μB": 0.0, "cell's_moment_μB": 0.7}, "jump_Å": 2.54, "neighbours_left_behind": 6, "other_atoms_that_moved_over_1_Å": ["Cu 2.5", "Cu 2.4", "Zr 2.4"], "band": [[0.0, 0.0], [0.6, 0.33], [1.1, 0.45], [1.2, 0.67], [1.4, 0.79], [1.4, 0.77], [1.4, 0.82], [1.5, 0.53], [1.6, 0.53], [1.9, 0.6], [2.5, 0.49]], "other_bands'_tops_eV": ["0.84", "1.15", "1.23", "1.25", "1.25", "1.25", "1.25 (to no well)"], "moved_with_spin": false, "rise_in_the_cell's_pressure_from_start_to_top_GPa": 0.03}, "notes_on_the_results": {"doubts": ["The motion across the top is chiefly that of other atoms, so the barrier of the hopping atom's own step may differ."]}}], "run_times": ["a search for paths on the learned potential PET-MAD-S 1.6 (101 atoms): 1,674 s on 16 vCPUs (Intel Xeon).", "r²SCAN relaxations and elastic bands in our DFT code, for a guest in a void, 17 runs (101 atoms): 38 to 136 s each on one H100.", "searches for saddles and their ends with a learned potential, and not DFT, 7 runs (101 atoms): 50 to 156 s each on one shared H100.", "searches for lower electronic states, and single points in r²SCAN, PBEsol and RPBE, in our DFT code, 7 runs (100 to 101 atoms): 48 to 392 s each on one H100.", "a search for paths on the learned potential PET-MAD-S 1.6 (101 atoms): 1,095 s on 4 vCPUs (AMD EPYC).", "r²SCAN relaxation of an element's crystal in our DFT code (1 atoms): 9 s on 8 vCPUs (AMD EPYC).", "PBEsol relaxation of an element's crystal in our DFT code (1 atoms): 9 s on 8 vCPUs (AMD EPYC).", "RPBE relaxation of an element's crystal in our DFT code (1 atoms): 8 s on 8 vCPUs (AMD EPYC).", "searches for lower electronic states, and single points in r²SCAN, PBEsol and RPBE, in our DFT code, 2 runs (100 atoms): 63 to 140 s each on one H200."]}